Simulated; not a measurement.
{"formula": "AuSbF6", "space_group": "Fm-3m", "property": "Seebeck coefficient against doping and temperature", "of": {"carriers": "electrons"}, "method": {"name": "Boltzmann equation at a constant relaxation time, on r²SCAN's bands with spin–orbit coupling", "program": "The DFT code and BoltzTraP2 26.3.1", "known_error": "In our tests on 18 doped crystals with gaps under 1 eV in r²SCAN, it missed 76 measured coefficients by 24 μV/K in the median, and nine in ten by under 100."}, "notes": ["BoltzTraP2 interpolated the bands from 50 k-points that symmetry leaves distinct, and misses further points near the edges by about 1 meV.", "The undoped values hang on the gap, and the coefficient above all on the assumption that electrons and holes have the same relaxation time. At 300 K they hold only for a perfect crystal, since a real one's defects can outnumber so few carriers. At 300 K the coefficient can be tens of μV/K off, since the sums count no state over 18 kT from the Fermi level.", "Each mass is that of one parabolic band with as many electrons and the same conductivity or Seebeck coefficient. Those are of the electrons alone, and count the undoped crystal's own among them.", "While one sign of carrier conducts, the coefficient depends on how the relaxation time changes with energy, and not on its length. The second set of values has scattering in proportion to the density of states, which in doped crystals missed measurements by more, nearly always falling short, and sometimes had the wrong sign.", "The highest power factor is sought among the dopings of 10¹⁷ to 10²¹ per cm³ that give the coefficient the carriers' own sign, and leave the Fermi level within 0.5 eV of the gap.", "Doping only moves the Fermi level in the static crystal's bands, which is crude at 10²¹ per cm³. Phonon drag and polarons are left out, and whether the crystal can be so doped or so heated isn't calculated.", "The remaining notes are on the crystal's structure and ground state.", "With spin–orbit coupling a gap in r²SCAN is usually too narrow, so it needn't be nearer the real one than the gap without."], "caution": "Some of these results are doubtful; see the notes after them.", "values": {"net_doping_per_cm3": [1e+18, 1e+19, 1e+20, 1e+21], "seebeck_coefficient_microvolt_per_K": {"300 K": [-406, -214, -68, null], "600 K": [-298, -280, -124, null], "900 K": [-215, -219, -161, null]}, "seebeck_coefficient_with_scattering_by_density_of_states_microvolt_per_K": {"300 K": [-358, -173, -47, null], "600 K": [-328, -247, -91, null], "900 K": [-230, -216, -124, null]}, "conductivity_over_relaxation_time_1e18_per_ohm_m_s": {"300 K": [0.056, 0.56, 5.5, null], "600 K": [0.24, 0.61, 5.4, null], "900 K": [1.4, 1.7, 5.6, null]}, "undoped_seebeck_coefficient_microvolt_per_K": {"300 K": -534, "600 K": -288, "900 K": -215}, "undoped_seebeck_coefficient_with_scattering_by_density_of_states_microvolt_per_K": {"300 K": -697, "600 K": -339, "900 K": -231}, "undoped_conductivity_over_relaxation_time_1e18_per_ohm_m_s": {"300 K": 0.0012, "600 K": 0.22, "900 K": 1.4}, "undoped_carriers_of_each_sign_per_cm3": {"300 K": 1.9e+16, "600 K": 3.6e+18, "900 K": 2.4e+19}, "fermi_level_above_the_conduction_band_bottom_eV": {"300 K": [-0.06, 0.01, 0.15, null], "600 K": [-0.09, -0.04, 0.14, null], "900 K": [-0.04, -0.02, 0.12, null]}, "conductivity_mass_in_electron_masses": {"300 K": [0.51, 0.51, 0.51, null], "600 K": [0.51, 0.51, 0.52, null], "900 K": [0.52, 0.52, 0.52, null]}, "seebeck_mass_in_electron_masses": {"300 K": [0.5, 0.5, 0.51, null], "600 K": [0.51, 0.51, 0.51, null], "900 K": [0.51, 0.51, 0.51, null]}, "highest_power_factor_over_relaxation_time_1e10_W_per_m_K2_s": {"300 K": 3.0, "600 K": 8.4, "900 K": 15}, "doping_at_that_power_factor_per_cm3": {"300 K": 3e+19, "600 K": 9e+19, "900 K": 2e+20}, "seebeck_coefficient_at_that_power_factor_microvolt_per_K": {"300 K": -131, "600 K": -131, "900 K": -128}, "gap_of_these_bands_eV": 0.45}, "structure": {"cell": {"a": 8.735}, "sites": [["Au", "4a", 0, 0, 0], ["Sb", "4b", 0.5, 0.5, 0.5], ["F", "24e", 0.2821, 0, 0]], "relaxed_in": "r²SCAN", "starting_structure": "a calculated one from the Alexandria database"}, "ground_state": {"method": "r²SCAN", "program": "dft", "energy_above_hull_meV_per_atom": 83, "magnetic_order": "none"}, "notes_on_the_results": {"notes": ["The undoped crystal's own electrons and holes change the coefficient by 10 μV/K or more up to 10¹⁹ per cm³ at 600 K and up to 10¹⁹ at 900 K, and the second set's often at heavier doping and lower temperature too. Those values hang on the gap, and on giving electrons and holes the same relaxation time. r²SCAN usually makes a gap too narrow. HSE06 gives these bands a gap of 1.70 eV.", "The bands have a gap of 0.45 eV, against a gap of 0.79 eV without spin–orbit coupling.", "Within 0.3 eV of their bottom, the conduction bands have minima at Γ (one valley).", "A null Seebeck coefficient at one doping is where the Fermi level would lie over 0.5 eV beyond the gap, which wasn't calculated.", "The remaining notes are on the crystal's structure and ground state.", "In our tests on compounds of Rh, Ir, Pd, Pt or Au with oxygen or a halogen, so narrow a gap in r²SCAN was typically 45 to 65% narrower than HSE06's, which may itself be too wide."]}, "run_times": {"this_property": ["r²SCAN+SOC single point with band energies, 2 runs (8 atoms, 5×5×5 k-mesh): 13 s (bands at 10 k-points) and 15 s (bands at 16 k-points) on 4 vCPUs (Intel Xeon).", "r²SCAN+SOC single point with band energies (8 atoms, 5×5×5 k-mesh, bands at 56 k-points): 7 s on 16 vCPUs (AMD EPYC).", "BoltzTraP2, band interpolation and Boltzmann transport (8 atoms, 4 bands, 50 irreducible k-points): 4 s on 4 vCPUs (AMD EPYC).", "BoltzTraP2, band interpolation and search for valleys (8 atoms, 4 bands, 50 irreducible k-points): 2 s on 4 vCPUs (AMD EPYC).", "Together these used 4.1 vCPU-minutes."]}}